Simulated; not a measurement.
{"formula": "DyCdGa", "space_group": "P-62m", "property": "Seebeck coefficient against doping and temperature", "of": {"carriers": "holes"}, "method": {"name": "Boltzmann equation at a constant relaxation time, on HSE06's bands without spin–orbit coupling, as our own script fitted them to its levels and r²SCAN's", "program": "Our DFT code and BoltzTraP2 26.3.1", "known_error": "In our tests on five undoped semimetals at 300 K, it had the wrong sign in two, and missed the measured coefficients by 8 to 79 μV/K, while it gave another, Fe₂VAl, a false gap of about 1 eV. In later tests with our DFT code on ScAs and WSi₂, whose bands overlap by over 1 eV, it had the right signs, and missed their small coefficients by up to 7 μV/K. Our only test on a doped crystal whose bands overlap by over 0.1 eV in r²SCAN was Cu₃SbSe₄, which is really a semiconductor, and there it missed measured coefficients by up to 370 μV/K. Those tests were with spin–orbit coupling."}, "notes": ["BoltzTraP2 interpolated the bands from 641 k-points that symmetry leaves distinct, and misses further points near the edges by about 3 meV.", "Each mass is that of one parabolic band with as many holes and the same conductivity or Seebeck coefficient. Those are of the holes alone, and count the undoped crystal's own among them.", "The values without an axis are for grains of all orientations side by side.", "While one sign of carrier conducts, the coefficient depends on how the relaxation time changes with energy, and not on its length. The second set of values has scattering in proportion to the density of states, which in doped crystals missed measurements by more, nearly always falling short, and sometimes had the wrong sign. Among undoped semimetals it had the measured sign in CoSi, NbP, NbAs, TaAs and ScAs, but on r²SCAN's bands not in Fe₂VAl.", "Doping only moves the Fermi level in the static crystal's bands, which is crude at 10²¹ per cm³. Phonon drag and polarons are left out, and whether the crystal can be so doped or so heated isn't calculated.", "The remaining notes are on the crystal's structure and ground state.", "Dy is calculated as trivalent, with its 4f electrons held in the core, so their moment and levels are left out. Its PAW file is pslibrary's, regenerated with an added f projector that was set by agreement with VASP."], "caution": "Some of these results are doubtful; see the notes after them.", "structure": {"cell": {"a": 7.196, "c": 4.373}, "sites": [["Dy", "3f", 0.4241, 0, 0], ["Cd", "3g", 0.7511, 0, 0.5], ["Ga", "1a", 0, 0, 0], ["Ga", "2d", "1/3", "2/3", 0.5]], "relaxed_in": "r²SCAN", "starting_structure": "a calculated one from the Materials Project"}, "values": {"net_doping_per_cm3": [1e+18, 1e+19, 1e+20, 1e+21], "seebeck_coefficient_microvolt_per_K": {"300 K": [-11, -11, -12, 20], "600 K": [-19, -19, -19, 27], "900 K": [-22, -22, -19, 31]}, "seebeck_coefficient_with_scattering_by_density_of_states_microvolt_per_K": {"300 K": [2, 2, 2, -8], "600 K": [5, 5, 3, -14], "900 K": [5, 5, 3, -14]}, "seebeck_coefficient_by_axis_microvolt_per_K": {"a": {"300 K": [-5, -4, -4, 13], "600 K": [-10, -10, -8, 26], "900 K": [-19, -18, -13, 39]}, "c": {"300 K": [-15, -15, -16, 25], "600 K": [-25, -25, -25, 27], "900 K": [-24, -24, -23, 26]}}, "conductivity_over_relaxation_time_1e18_per_ohm_m_s": {"300 K": [73, 72, 70, 60], "600 K": [72, 72, 70, 65], "900 K": [73, 73, 72, 71]}, "conductivity_over_relaxation_time_by_axis_1e18_per_ohm_m_s": {"a": {"300 K": [38, 38, 38, 39], "600 K": [39, 39, 39, 41], "900 K": [41, 41, 41, 45]}, "c": {"300 K": [140, 140, 140, 100], "600 K": [140, 140, 130, 110], "900 K": [140, 140, 130, 120]}}, "undoped_seebeck_coefficient_microvolt_per_K": {"300 K": -11, "600 K": -19, "900 K": -22}, "undoped_seebeck_coefficient_with_scattering_by_density_of_states_microvolt_per_K": {"300 K": 2, "600 K": 5, "900 K": 5}, "undoped_seebeck_coefficient_by_axis_microvolt_per_K": {"a": {"300 K": -5, "600 K": -10, "900 K": -19}, "c": {"300 K": -15, "600 K": -25, "900 K": -24}}, "undoped_conductivity_over_relaxation_time_1e18_per_ohm_m_s": {"300 K": 73, "600 K": 72, "900 K": 73}, "undoped_conductivity_over_relaxation_time_by_axis_1e18_per_ohm_m_s": {"a": {"300 K": 38, "600 K": 39, "900 K": 41}, "c": {"300 K": 140, "600 K": 140, "900 K": 140}}, "undoped_carriers_of_each_sign_per_cm3": {"300 K": 3.5e+20, "600 K": 3.8e+20, "900 K": 4.5e+20}, "fermi_level_below_the_valence_band_top_eV": {"300 K": [0.57, 0.57, 0.59, 0.81], "600 K": [0.57, 0.58, 0.59, 0.8], "900 K": [0.58, 0.58, 0.6, 0.78]}, "conductivity_mass_in_electron_masses": {"300 K": [0.32, 0.32, 0.34, 0.48], "600 K": [0.34, 0.34, 0.36, 0.49], "900 K": [0.37, 0.38, 0.39, 0.5]}, "seebeck_mass_in_electron_masses": {"300 K": [0.32, 0.32, 0.32, 0.93], "600 K": [0.36, 0.36, 0.37, 0.88], "900 K": [0.45, 0.45, 0.47, 0.87]}, "highest_power_factor_over_relaxation_time_1e10_W_per_m_K2_s": {"300 K": 2.4, "600 K": 4.6, "900 K": 7.1}, "doping_at_that_power_factor_per_cm3": {"300 K": 1e+21, "600 K": 1e+21, "900 K": 1e+21}, "seebeck_coefficient_at_that_power_factor_microvolt_per_K": {"300 K": 20, "600 K": 27, "900 K": 31}, "overlap_of_these_bands_eV": 0.78}, "ground_state": {"method": "r²SCAN", "program": "our DFT code", "energy_above_hull_meV_per_atom": 0, "magnetic_order_without_4f_moments": "none"}, "notes_on_the_results": {"notes": ["The bands are r²SCAN's, corrected by a fit to HSE06's own levels at 43 k-points. Near the edges the fit misses a point that is left out of it by about 4 meV, on average.", "The bands have an overlap of 0.78 eV, against an overlap of 0.67 eV in r²SCAN. A narrow gap or an overlap can change much with the method, and these results with it. The 4f electrons of Dy are held in the core. That leaves out their moments, which would scatter the carriers, and their levels, which may lie in the gap and trap them.", "Within 0.3 eV of their top, the valence bands have maxima at Γ (one valley, shared by 2 bands).", "These bands leave out spin–orbit coupling, which our DFT code can't give with the PAW files that we made to hold 4f in the core. It would change the coefficient wherever it splits or moves a band's edge, and may well split the holes', which several bands share.", "If the real crystal has a gap, even HSE06 may leave it too narrow or closed, since the structure was relaxed without one, which can move the bonds that set it.", "The undoped crystal's own electrons and holes change the coefficient by 10 μV/K or more up to 10²⁰ per cm³ at 300 K, up to 10²¹ at 600 K and up to 10²¹ at 900 K, and the second set's often at heavier doping and lower temperature too. Those values, of which some even have their sign reversed, hang on the overlap, and on giving electrons and holes the same relaxation time.", "The undoped values hang on the overlap, and the coefficient above all on the assumption that electrons and holes have the same relaxation time. At 300, 600 and 900 K the two sets disagree even in its sign, so the bands alone don't settle it.", "The highest power factor is sought among the dopings of 10¹⁷ to 10²¹ per cm³ that give the coefficient the carriers' own sign, and leave the Fermi level within 0.5 eV of the overlap. At 300, 600 and 900 K it is still rising at one of those limits. At 300, 600 and 900 K its coefficient is under 100 μV/K in size, so the carriers' own conduction of heat would leave a poor thermoelectric."]}, "run_times": {"this_property": ["Our DFT code, r²SCAN single point with band energies, 3 runs (9 atoms, 360 k-points): from 30 s (bands at 9 k-points) to 38 s (bands at 30 k-points) on 4 vCPUs (Intel Xeon), summing to 99 s.", "Our DFT code, r²SCAN single point with band energies, 5 runs (9 atoms, 360 k-points): from 12 s (bands at 128 k-points) to 25 s (bands at 149 k-points) on 16 vCPUs (Intel Xeon), summing to 95 s.", "Gaussian-process model of a hybrid's correction to the bands, 3 runs: 1 to 2 s each on 4 vCPUs (AMD EPYC), summing to 5 s.", "Our DFT code, HSE06 single point with band energies, 2 runs (9 atoms, 45 k-points, light settings): 2.7 min (bands at 15 k-points) and 3.7 min (bands at 19 k-points) on 16 vCPUs.", "BoltzTraP2, band interpolation and Boltzmann transport (9 atoms, 11 bands, 641 irreducible k-points): 22 s on 4 vCPUs (AMD EPYC).", "BoltzTraP2, band interpolation and search for valleys (9 atoms, 11 bands, 641 irreducible k-points): 22 s on 4 vCPUs (AMD EPYC).", "Together these used 2.3 vCPU-hours."]}}